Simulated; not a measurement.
{"series": "Capture at the (0/-1) level of defects on a site of O in rutile SnO₂", "what_changes": "the atom that is put in", "about": "These values are gathered from the members' own records, and the series may have further members that aren't given here. A pair of members is compared in the methods that have both. The methods disagree on it if two put it in opposite orders, each by more than any stated margin, and it's otherwise too close to tell if one is within that margin. Signs are counted likewise. A percentage is null where the mean size is within the margin. Agreement between methods doesn't show that they're right.", "quantities": [{"quantity": "the level above the valence band, in eV", "methods_and_checks": ["DFT, in supercells of 120 to 224 sites, with the screened hybrid HSE06, r²SCAN with 1/ε∞ of exact exchange (DD-r²SCAN), the middle-range hybrid HISS and plain r²SCAN. Each has its own band edges and its own curves, along the line between the two charges' minima. A small v is a vacancy. HSE06's levels passed their lab check, missing 55 measured ones, mostly in Si, Ge and GaN, by 0.13 eV on average (10% of the gap), while HISS's and r²SCAN's failed it. HSE06's differences within a host missed by 0.14 eV, nearly their own mean size, its only three in oxides were about 0.4 eV too shallow, and no gate oxide or silicon nitride was checked."], "members": [{"member": "C_O", "note": "0 is never the stable charge. Its own record has further notes.", "HSE06": 2.1, "DD-r²SCAN": 2.58, "HISS": 2.76, "r²SCAN": 1.2}, {"member": "N_O", "HSE06": 2.48, "DD-r²SCAN": 3.22, "HISS": 3.26, "r²SCAN": 1.65}], "agreement": {"margin": 0.03, "all methods": {"on_each_member's_sign": {"agree": 2, "disagree": 0}, "on_each_pair's_order": {"agree": 1, "disagree": 0}}, "DD-r²SCAN against HSE06": {"on_each_member's_sign": {"agree": 2, "disagree": 0}, "on_each_pair's_order": {"agree": 1, "disagree": 0}, "mean_difference": 0.61, "mean_absolute_difference_as_percent_of_the_mean_size": 26.6, "mean_absolute_difference_in_changes_between_members_as_percent_of_their_mean_size": 68.4}, "HISS against HSE06": {"on_each_member's_sign": {"agree": 2, "disagree": 0}, "on_each_pair's_order": {"agree": 1, "disagree": 0}, "mean_difference": 0.72, "mean_absolute_difference_as_percent_of_the_mean_size": 31.4, "mean_absolute_difference_in_changes_between_members_as_percent_of_their_mean_size": 31.6}, "r²SCAN against HSE06": {"on_each_member's_sign": {"agree": 2, "disagree": 0}, "on_each_pair's_order": {"agree": 1, "disagree": 0}, "mean_difference": -0.865, "mean_absolute_difference_as_percent_of_the_mean_size": 37.8, "mean_absolute_difference_in_changes_between_members_as_percent_of_their_mean_size": 18.4}}}, {"quantity": "the mean of the two charges' relaxation energies, in eV", "methods_and_checks": ["DFT, in supercells of 120 to 224 sites, with the screened hybrid HSE06, r²SCAN with 1/ε∞ of exact exchange (DD-r²SCAN), the middle-range hybrid HISS and plain r²SCAN. Each has its own band edges and its own curves, along the line between the two charges' minima. A small v is a vacancy. These missed their lab check: 20 in HSE06, mostly in GaN, were too large by 0.17 eV on average (53% of their mean), as an offset and not a factor, though changes within a host were good to 28%."], "members": [{"member": "C_O", "note": "0 is never the stable charge. Its own record has further notes.", "HSE06": 0.82, "DD-r²SCAN": 0.86, "HISS": 0.91, "r²SCAN": 0.73}, {"member": "N_O", "DD-r²SCAN": 1.07, "HISS": 1.11}]}, {"quantity": "the classical barrier to capturing an electron, in eV, where the level is in the gap and the curves give one under 2.5", "methods_and_checks": ["DFT, in supercells of 120 to 224 sites, with the screened hybrid HSE06, r²SCAN with 1/ε∞ of exact exchange (DD-r²SCAN), the middle-range hybrid HISS and plain r²SCAN. Each has its own band edges and its own curves, along the line between the two charges' minima. A small v is a vacancy. These missed their lab check: half of 16 in HSE06 were 0.12 to 2.3 eV where the measured activation energy is under 0.09, so a high one doesn't show that the real capture is slow."], "members": [{"member": "C_O", "note": "0 is never the stable charge. Its own record has further notes.", "HSE06": 0.0, "DD-r²SCAN": 0.09, "HISS": 0.04, "r²SCAN": 0.01}, {"member": "N_O", "DD-r²SCAN": 0.02, "HISS": 0.02}]}, {"quantity": "the classical barrier to capturing a hole, in eV, where the level is in the gap and the curves give one under 2.5", "methods_and_checks": ["DFT, in supercells of 120 to 224 sites, with the screened hybrid HSE06, r²SCAN with 1/ε∞ of exact exchange (DD-r²SCAN), the middle-range hybrid HISS and plain r²SCAN. Each has its own band edges and its own curves, along the line between the two charges' minima. A small v is a vacancy. These missed their lab check: half of 16 in HSE06 were 0.12 to 2.3 eV where the measured activation energy is under 0.09, so a high one doesn't show that the real capture is slow."], "members": [{"member": "C_O", "note": "0 is never the stable charge. Its own record has further notes.", "r²SCAN": 0.09}, {"member": "N_O", "note": "r²SCAN's rests on an extended curve."}]}]}